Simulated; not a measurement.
{"formula": "Cd3AsI2Br", "space_group": "Pm", "property": "band gap", "method": {"name": "HSE06, without phonons or spin–orbit coupling, but for the values that name the coupling", "program": "dft", "known_error": "In our tests on 150 semiconductors to which it gave 1 to 4 eV, HSE06 missed the measured gap by 0.3 eV on average, and was up to about 1 eV too narrow in ionic ones."}, "notes": ["The change that spin–orbit coupling makes to the gap is from HSE06 made self-consistent with it.", "In our tests on 16 gaps under 4 eV, HSE06 with the coupling was 0.2 eV narrower than measured on average, and it can be 1 eV narrower in an ionic crystal."], "structure": {"cell": {"a": 7.238, "b": 4.532, "c": 7.634, "beta": 90.97}, "sites": [["Cd", "1a", 0, 0, 0], ["Cd", "1a", 0.4865, 0, 0.7532], ["Cd", "1b", 0.0473, 0.5, 0.569], ["As", "1a", 0.1384, 0, 0.6967], ["I", "1b", 0.153, 0.5, 0.1981], ["I", "1b", 0.6372, 0.5, 0.5529], ["Br", "1a", 0.6441, 0, 0.0682]], "relaxed_in": "r²SCAN+rVV10", "starting_structure": "a calculated one, made by putting other elements into a structure from the Materials Project or the Crystallography Open Database and relaxing it with the learned potential PET-OMat"}, "values": {"band_gap_eV": 1.86, "gap_type": "direct", "valence_top_at": "Γ", "conduction_bottom_at": "Γ", "least_direct_gap_eV": 1.86, "band_gap_with_spin_orbit_eV": 1.79, "least_direct_gap_with_spin_orbit_eV": 1.79}, "ground_state": {"method": "r²SCAN+rVV10", "program": "dft", "energy_above_hull_meV_per_atom": 33, "band_gap_eV": 1.42, "band_gap_with_spin_orbit_eV": 1.37, "magnetic_order": "none"}, "run_times": {"this_property": ["HSE06 single point with band energies (7 atoms, 72 k-points, bands at 2 k-points): 57 s on 16 vCPUs (Intel Xeon).", "HSE06 single point (7 atoms, 18 k-points): 8 s on 16 vCPUs (AMD EPYC).", "HSE06+SOC single point (7 atoms, 18 k-points): 36 s on 16 vCPUs (AMD EPYC).", "Together these used 27 vCPU-minutes."]}}